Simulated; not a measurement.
{"formula": "Ba2Pd(PO4)2", "space_group": "C2/m", "property": "infrared spectrum", "method": {"name": "r²SCAN, from the harmonic vibrations at Γ and the Born charges", "program": "dft", "known_error": "In our tests of r²SCAN on 200 measured infrared and Raman lines of 41 crystals, half of the frequencies were within 1.6% and nine in ten within 7%, soft ones worst, but no intensity was compared with a measurement."}, "notes": ["By symmetry, the optical modes are 11Ag + 7Bg, seen in Raman spectra alone; and 7Au + 11Bu, seen in infrared spectra alone.", "The lines are at their harmonic, transverse frequencies. Stability away from Γ wasn't calculated. Only some are described one by one, mostly the strongest. Intensities are areas, averaged over directions and for a mole of the formula as it's written. A relative one has the largest as 100, and is null where symmetry forbids the line. Brackets give the direction of the field that is absorbed. Only the main shares of the kinetic energy are given. A line with no motion named may still stretch bonds.", "The remaining notes are on the crystal's structure and ground state.", "In our tests on compounds of Rh, Ir, Pd, Pt or Au with oxygen or a halogen, the gap in r²SCAN was typically 30 to 50% narrower than HSE06's, which may itself be too wide."], "values": {"infrared_active_lines": 18, "strongest_line_cm-1": 904, "its_intensity_km_per_mol": 2716, "total_intensity_km_per_mol": 7965, "highest_polar_longitudinal_frequency_cm-1": 1159, "lines": [{"frequency_cm-1": 74, "symmetry": "Bg", "relative_intensity": null, "raman_active": true, "kinetic_energy": "Ba 81%"}, {"frequency_cm-1": 177, "symmetry": "Bu (⊥ b)", "relative_intensity": 9, "raman_active": false, "kinetic_energy": "O 54%, Ba 22%"}, {"frequency_cm-1": 314, "symmetry": "Au (∥ b)", "relative_intensity": 16, "raman_active": false, "kinetic_energy": "O 62%, Pd 33%"}, {"frequency_cm-1": 533, "symmetry": "Bu (⊥ b)", "relative_intensity": 14, "raman_active": false, "kinetic_energy": "O 75%, P 25%", "motion": "bends PO₄ groups"}, {"frequency_cm-1": 635, "symmetry": "Bu (⊥ b)", "relative_intensity": 9, "raman_active": false, "kinetic_energy": "O 76%, P 18%", "motion": "bends PO₄ groups"}, {"frequency_cm-1": 904, "symmetry": "Au (∥ b)", "relative_intensity": 100, "raman_active": false, "kinetic_energy": "O 61%, P 39%", "motion": "stretches P–O antisymmetrically"}, {"frequency_cm-1": 928, "symmetry": "Bu (⊥ b)", "relative_intensity": 11, "raman_active": false, "kinetic_energy": "O 94%", "motion": "stretches P–O"}, {"frequency_cm-1": 1010, "symmetry": "Bu (⊥ b)", "relative_intensity": 50, "raman_active": false, "kinetic_energy": "O 64%, P 36%", "motion": "stretches P–O antisymmetrically"}, {"frequency_cm-1": 1109, "symmetry": "Bu (⊥ b)", "relative_intensity": 47, "raman_active": false, "kinetic_energy": "O 57%, P 43%", "motion": "stretches P–O antisymmetrically"}, {"frequency_cm-1": 1128, "symmetry": "Ag", "relative_intensity": null, "raman_active": true, "kinetic_energy": "O 58%, P 42%", "motion": "stretches P–O antisymmetrically"}], "all_absorbing_lines_cm-1": [113, 114, 118, 170, 177, 203, 212, 314, 334, 434, 474, 533, 564, 635, 904, 928, 1010, 1109], "their_relative_intensities": [3, 2, 4, 1, 9, 0, 8, 16, 3, 1, 8, 14, 7, 9, 100, 11, 50, 47]}, "structure": {"cell": {"a": 12.248, "b": 5.196, "c": 6.91, "beta": 104.83}, "sites": [["Ba", "4i", 0.3283, 0, 0.2865], ["Pd", "2a", 0, 0, 0], ["P", "4i", 0.3644, 0, 0.7948], ["O", "4i", 0.2446, 0, 0.6555], ["O", "4i", 0.453, 0, 0.6777], ["O", "8j", 0.1274, 0.2597, 0.0649]], "relaxed_in": "r²SCAN", "starting_structure": "a calculated one, made by putting other elements into a structure from the Materials Project or the Crystallography Open Database and relaxing it with the learned potential PET-OMat"}, "ground_state": {"method": "r²SCAN", "program": "dft", "energy_above_hull_meV_per_atom": 6, "magnetic_order": "none"}, "notes_on_the_results": {"notes": ["The Born charges, as means over directions and each element's atoms, are 2.70 for Ba, 1.68 for Pd, 3.45 for P and −1.75 for O."]}, "run_times": {"this_property": ["r²SCAN DFPT Γ-point phonons, permittivity and Born charges with their ground state (13 atoms, 72 k-points, 192-point k-mesh for the field's response in a reduced basis): 7.8 min on 16 vCPUs (Intel Xeon)."]}}